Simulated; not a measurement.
{"formula": "TeS", "space_group": "P1", "property": "refractive index and optical absorption", "method": {"name": "r²SCAN+rVV10 by independent particles, moved to HSE06's gap, without excitons, local fields, phonons or spin–orbit coupling", "program": "dft", "known_error": "In our tests on 54 crystals with direct gaps over 1.2 eV, it missed the refractive index measured below the gap by 3% on average, while Abbe numbers were about a quarter too high, and absorption near the edge was often only half the measured."}, "notes": ["Local fields would lower the index and the absorption most for light polarised perpendicular to its chains. If p, d or f levels of Te form a band edge, spin–orbit coupling mixes them, which can brighten a weak or forbidden transition, though not one that parity forbids, and can shrink the spread between polarisations.", "The onsets share the error of HSE06's gap. In our tests on 150 semiconductors to which it gave 1 to 4 eV, HSE06 missed the measured gap by 0.3 eV on average, and was up to about 1 eV too narrow in ionic ones.", "The remaining notes are on the crystal's structure and ground state.", "Without spin–orbit coupling, a narrow gap in r²SCAN+rVV10 of a compound of Sb, Te, Hg or Tl can be too wide as well as too narrow.", "With spin–orbit coupling a gap in r²SCAN+rVV10 is usually too narrow, so it needn't be nearer the real one than the gap without."], "caution": "Some of these results are doubtful; see the notes after them.", "structure": {"cell": {"a": 4.274, "b": 4.384, "c": 10.332, "alpha": 89.4, "beta": 89.12, "gamma": 62.41}, "sites": [["Te", "1a", 0, 0, 0], ["Te", "1a", 0.0013, 1.0016, 0.524], ["Te", "1a", 0.7335, 0.7283, 0.3352], ["S", "1a", 0.5356, 0.1928, 0.1678], ["S", "1a", 0.5262, 0.2045, 0.6948], ["S", "1a", 0.725, 0.8136, 0.8319]], "relaxed_in": "r²SCAN+rVV10", "starting_structure": "a guess, made by putting other elements into another crystal's structure, and relaxing or resizing it with learned potentials"}, "values": {"refractive_index_at_long_wavelengths": 3.38, "electronic_permittivity": 11.4, "refractive_index_at_589_nm": 4.58, "refractive_index_at_589_nm_by_polarisation": {"nearly perpendicular to the ac plane": 4.16, "at 11° from a": 4.4, "at 12° from c": 5.14}, "birefringence_at_long_wavelengths": 0.688, "birefringence_at_589_nm": 0.986, "abbe_number": null, "onset_of_direct_absorption_at_1_per_μm_eV": 1.82, "onset_above_band_gap_eV": 0.35, "onset_of_direct_absorption_at_10_per_μm_eV": 2.14, "direct_absorption_at_589_nm_per_μm": 8.3, "efficiency_of_an_ideal_solar_cell_0.5_μm_thick_by_direct_absorption_percent": 20.2}, "ground_state": {"method": "r²SCAN+rVV10", "program": "dft", "energy_above_hull_meV_per_atom": 38, "magnetic_order": "none"}, "notes_on_the_results": {"notes": ["Every transition is moved up by 0.49 eV, which makes the least direct gap 1.81 eV, as in HSE06. The band gap in HSE06 is 1.48 eV, and without phonons nothing is absorbed between the two.", "The transition across r²SCAN+rVV10's least direct gap, at Γ, is weak: its Kane energy 2|p|²/m is 0.12 eV, as a mean over polarisations. The first transition at that point whose mean Kane energy is 1 eV or more lies 0.62 eV higher.", "Some polarisation reaches 1 per μm at 1.81 eV, and at 1.97 eV all of them do, a spread of 0.16 eV. The first polarisation lies at 6° from a and the last at 12° from c, 89° apart.", "Up to 9 eV, the mean ε₂, smoothed, has a peak of 22 at 3.1 eV.", "Light of 589 nm lies above the direct gap, so the index there is the real part of a complex one, which we haven't tested and which can change fast with the wavelength. The mean index rises by 0.4136 from 656 to 486 nm, for an Abbe number of 8.7, which doesn't count, since the crystal absorbs at or near those wavelengths.", "Sunlight (AM1.5G) offers 29.8 mA/cm² above the band gap of 1.48 eV, of which a film 500 nm thick on a mirror, with no reflection at its front, absorbs 18.8 by direct transitions. With only the radiative loss of a perfect absorber with that gap, a film's efficiency would be 20.2%. With so indirect a gap a real film also absorbs with a phonon's help, as silicon does, and could be far more efficient.", "Spin–orbit coupling, which is left out, narrows the least direct gap by 0.11 eV, and may move the onsets by as much."]}, "run_times": {"this_property": ["HSE06 single point with band energies (6 atoms, 96 k-points, bands at 7 k-points): 35 s on 16 vCPUs (AMD EPYC).", "r²SCAN+rVV10 single point with independent-particle optics, 2 runs (6 atoms, 112 k-points): 27 s (1 k-point for the optics, 11 empty bands) and 5.4 min (31 empty bands) on 4 vCPUs (AMD EPYC).", "Together these used 33 vCPU-minutes."]}}